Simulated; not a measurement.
{"material": "amorphous Fe₈₅B₁₀Co₅", "nominal_atomic_percent": {"B": 10.0, "Co": 5.0, "Fe": 85.0}, "how_its_cells_were_made": "The learned potential PET-OMat-S 1.0 cooled 4 melts of about 100 atoms (starting temperature 2500 to 2700 K) at 68 to 74 K/ps, with its pressure corrected to DFT's, to 45% of their starting temperature, and then to 300 K in a few ps. VASP, in r²SCAN at one k-point, with collinear spin from a ferromagnetic start, then relaxed each glass's atoms and volume at 0 K. So fast a quench leaves more disorder than a real glass has, and the composition may really crystallise or unmix.", "cell": "Number 1 of 4. One cell's values scatter about the glass's.", "atoms_in_the_cell": {"B": 11, "Co": 5, "Fe": 88}, "structure": {"method": "A learned potential's quench, relaxed in r²SCAN by VASP.", "cubic_cell_side_angstrom": 10.544, "positions_angstrom": {"B": [[6.98, 3.01, 0.9], [0.39, 3.97, 2.26], [1.41, 1.32, 5.75], [8.46, 7.74, 4.95], [4.57, 0.92, 1.23], [10.49, 0.54, 8.2], [0.83, 9.35, 0.14], [7.64, 10.32, 0.04], [2.01, 2.45, 9.43], [4.62, 4.08, 7.2], [5.66, 3.73, 8.56]], "Co": [[9.19, 4.22, 7.59], [2.36, 7.26, 5.19], [2.03, 7.72, 7.95], [1.14, 0.17, 4.16], [3.71, 6.54, 9.48]], "Fe": [[2.41, 3.88, 2.49], [4.94, 9.28, 5.1], [1.09, 1.0, 10.49], [8.36, 0.09, 7.78], [8.86, 5.83, 5.64], [10.54, 7.76, 5.51], [0.52, 5.58, 3.75], [9.8, 4.97, 9.74], [4.69, 5.08, 2.81], [4.58, 2.02, 7.64], [3.92, 10.08, 7.4], [3.96, 3.1, 4.14], [4.75, 5.27, 5.59], [3.11, 2.4, 0.7], [5.09, 9.54, 2.56], [1.94, 9.46, 6.07], [8.01, 8.64, 9.5], [6.05, 7.35, 10.05], [9.74, 10.23, 9.96], [2.73, 3.19, 6.32], [0.74, 1.96, 2.1], [0.72, 7.92, 3.19], [5.38, 5.83, 8.14], [9.98, 2.37, 9.14], [9.61, 1.46, 3.81], [7.33, 2.37, 7.71], [7.97, 1.23, 5.52], [3.99, 8.73, 9.36], [9.81, 8.34, 1.25], [7.92, 6.27, 8.47], [1.09, 3.74, 0.23], [6.54, 7.01, 5.99], [3.42, 0.96, 5.42], [10.31, 7.53, 9.64], [10.11, 10.44, 5.93], [5.51, 2.34, 10.09], [7.32, 0.0, 3.53], [6.18, 8.67, 7.76], [8.59, 7.98, 7.08], [4.24, 7.6, 1.27], [3.64, 0.82, 9.53], [6.65, 0.98, 1.47], [3.18, 5.2, 0.73], [5.52, 9.81, 0.25], [10.3, 2.2, 6.63], [9.25, 3.06, 1.13], [5.29, 1.11, 3.76], [5.86, 2.88, 5.54], [1.89, 1.32, 7.75], [2.76, 5.5, 7.24], [8.29, 6.56, 0.43], [5.08, 2.91, 1.96], [6.9, 4.65, 6.85], [3.5, 3.85, 9.09], [2.86, 8.99, 3.3], [1.08, 2.94, 4.34], [5.92, 0.5, 6.41], [5.53, 4.86, 0.13], [7.93, 1.67, 10.02], [0.25, 5.9, 1.32], [7.57, 4.74, 1.78], [6.84, 5.22, 4.19], [0.52, 4.65, 5.93], [4.6, 7.15, 4.02], [8.46, 3.46, 5.46], [7.54, 9.43, 5.67], [6.11, 0.29, 8.81], [9.05, 0.5, 1.6], [3.0, 10.0, 0.9], [7.54, 4.06, 9.58], [1.54, 5.81, 9.52], [0.05, 6.3, 7.59], [1.94, 7.73, 0.57], [1.77, 9.79, 8.97], [2.56, 6.51, 2.67], [2.66, 5.03, 4.62], [7.49, 8.86, 1.55], [9.32, 9.3, 3.62], [6.3, 6.71, 2.02], [9.26, 4.15, 3.4], [1.06, 3.88, 8.16], [7.35, 2.64, 3.24], [10.45, 9.04, 7.8], [4.14, 7.59, 6.76], [0.75, 10.09, 2.02], [6.84, 8.13, 3.79], [8.85, 6.76, 3.06], [2.97, 1.14, 2.8]]}}, "density": {"method": "The volume that VASP's r²SCAN gave after the learned potential's quench.", "known_error": "Against 31 measured amorphous metals it was 3% high on average, and its root-mean-square error in a change was 9%.", "g_per_cm3": 7.55}}